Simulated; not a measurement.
{"formula": "ScCoB2", "space_group": "Pnma", "property": "relaxed structure and formation energy", "method": {"name": "r²SCAN", "program": "dft", "known_error": "On alloys and other crystals with few anions or none in our tests, it missed measured formation enthalpies by 0.05 eV per atom and volumes by 1.5% on average. Its competing phases and elements may have used any of our builds. Put on one zero, their energies agreed within 0.13 meV per atom in nine of ten, but about one magnetic run in fifty ended in another state."}, "notes": ["A learned potential took the relaxation's first steps, and DFT finished it. No distortion of lower symmetry was looked for, except any that an order of spins or orbitals brings, so the crystal may be unstable against one.", "The hull is built from a list of measured and predicted phases of these elements, in the same method. Most of those were relaxed by a learned potential and then loosely by DFT, which in a few left the potential's cell as it was.", "In our tests the cohesive energies of 22 transition metals missed by 0.4 eV per atom on average, and a compound carries its elements' errors in proportion.", "The states at the Fermi level are averaged over about 0.1 eV.", "The formation energy is relative to hcp Sc (ferromagnetic in r²SCAN, unlike the real metal; the moments lower that metal by about 40 meV per Sc atom), ferromagnetic fcc Co (lower in r²SCAN than its usual form) and α-rhombohedral B.", "Our list of phases has no other structure of this formula, so none was compared.", "r²SCAN puts the magnetic metals Cr, Fe and Co too low in energy beside many of their compounds, so one that has been made can seem unstable, most of all where that element is among its competing phases. In our tests, the formation energies of CoSb, Co₂P, Zr₂Co, HfCo₂, FeGe, FeSi and Cr₃Si lay about 0.1 to 0.2 eV per atom above measured ones, but those of Pt's alloys with Cr or Fe (CrPt₃, FePt, FePt₃ and Fe₃Pt) lay about as far below."], "values": {"formation_energy_eV_per_atom": -0.662, "energy_above_hull_meV_per_atom": 28, "cohesive_energy_eV_per_atom": 5.95, "band_gap_eV": 0.0, "states_at_fermi_level_per_eV_per_atom": 0.21, "unenhanced_sommerfeld_coefficient_mJ_per_K2_per_mol_of_atoms": 0.51, "density_g_per_cm3": 5.2, "volume_Å3_per_atom": 10.02, "magnetic_order": "none", "dimensions_of_bonding": 3, "is_polar": false, "nearest_neighbours_Å": {"B–B": 1.68, "Co–B": 2.09, "Sc–B": 2.44}, "neighbours": {"Sc": "8 B at 2.44 to 2.71 Å, 7 Co at 2.62 to 3.11 Å and 4 Sc (2 at 2.93 and 2 at 3.14 Å)", "Co": "6 B (4 at 2.09 and 2 at 2.11 Å), 7 Sc at 2.62 to 3.11 Å and 2 Co at 2.89 Å", "B": "2 B at 1.68 and 1.79 Å (118° apart), 3 Co (2 at 2.09 and 1 at 2.11 Å) and 4 Sc at 2.44 to 2.71 Å"}, "lowest_mixture_of_other_formulas": [{"formula": "ScCo2B2", "space_group": "I4/mmm", "share_of_atoms": 0.625, "formation_energy_eV_per_atom": -0.562, "structure_is_by_analogy": true}, {"formula": "ScB2", "space_group": "P6/mmm", "share_of_atoms": 0.375, "formation_energy_eV_per_atom": -0.903, "structure_is_from": "the Materials Project"}], "energy_above_that_mixture_meV_per_atom": 28}, "structure": {"cell": {"a": 5.495, "b": 5.045, "c": 5.781}, "sites": [["Sc", "4c", 0.0032, 0.25, 0.1623], ["Co", "4c", 0.1807, 0.25, 0.6723], ["B", "8d", 0.1381, 0.5831, 0.4601]], "relaxed_in": "r²SCAN", "before_relaxation": {"source": "a calculated one from the Alexandria database", "space_group": "Pnma", "cell": {"a": 5.535, "b": 5.068, "c": 5.8}, "sites": [["Sc", "4c", 0.0048, 0.25, 0.1621], ["Co", "4c", 0.1811, 0.25, 0.6729], ["B", "8d", 0.1373, 0.5832, 0.461]]}}, "notes_on_the_results": {"notes": ["The relaxed crystal is itself among the listed phases, one from Alexandria.", "No lower state came from starting with parallel or opposed spins.", "It has no gap, as the valence and conduction bands overlap, by at least 0.42 eV."]}, "run_times": {"relaxation_and_ground_state": ["The learned potential PET-OMat, first guess at the structure, which DFT may not use (16 atoms): 10 s on 4 vCPUs (Intel Xeon).", "r²SCAN single point, 4 runs (16 atoms): from 12 s (200 k-points, light settings) to 15 s (54 k-points, spin-polarised) on 4 vCPUs (AMD EPYC), summing to 55 s.", "r²SCAN single point, 8 runs: from 10 s (16 atoms, 200 k-points, spin-polarised, light settings) to 20 s (32 atoms, 120 k-points, spin-polarised, light settings) on 16 vCPUs (AMD EPYC), summing to 1.7 min.", "r²SCAN relaxation (16 atoms, 240 k-points, 6 steps): 12 s on 16 vCPUs (AMD EPYC).", "r²SCAN single point with band energies, 2 runs (16 atoms, 300 k-points): 15 s (bands at 255 k-points) and 25 s (bands at 768 k-points) on 16 vCPUs (AMD EPYC).", "r²SCAN single point with band energies, 2 runs (16 atoms, 300 k-points, bands at 25 k-points): 18 to 19 s each on 4 vCPUs (AMD EPYC).", "Together these used 48 vCPU-minutes."]}}